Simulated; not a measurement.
{"step": "SiBrI* → SiI* + Br*", "face": "HfSi(210)", "about": "Part of a network of reactions for the thermal atomic layer deposition of HfSi on itself. The slab was cut from the crystal at rev-vdW-DF2's lattice (a = 6.878, b = 3.778, c = 5.234 Å), and is 6.0 Å thick, with its lowest 42% of atoms held and Si outermost. In rev-vdW-DF2 it had the lowest surface energy of 39 endings of 9 low-index faces that aren't polar, each in its smallest cell, at chemical potentials midway between those of the film's equilibria with its two neighbouring solids. In rev-vdW-DF2's tests of this slab with Cl, CO and an adatom, a finer k-mesh than the energies' moved an energy of adsorption by up to 0.004 eV (0.2%), a wider cell (where the site was the same) by 0.009 eV (0.5%), and more held layers by 0.07 eV (4.1%), where the percentages are of those energies' mean size.", "method": "Plane-wave PAW DFT in our DFT code. rev-vdW-DF2 made the structures and vibrations, from starts that learned potentials proposed, and r²SCAN+rVV10, optB88-vdW and RPBE are single points on those structures. optB88-vdW is close kin to rev-vdW-DF2, so their agreement shows little, and RPBE has no dispersion, so it binds large fragments too weakly. A star marks what is adsorbed. Each fragment is alone in its cell on a clean face, where a film that grows is crowded and rough. Energies are electronic, with no zero-point energy unless they say so. The slab is Hf24Si24, with its lowest 20 atoms held, in a cell of 1.07 nm² by 22.5 Å, with a dipole correction. Its k-mesh is 2×2 shifted for structures and 3×3 for energies, which are extrapolated from a Gaussian smearing of 0.2 eV. Each energy had a search for lower electronic states. rev-vdW-DF2's also tested for a magnet, and the other methods have spin only where it found one. Wavenumbers are with the slab held still, so by the reduced mass the stretch of a bond to one of its atoms is too low, by up to about half where that atom is much the lighter. Reactants and products are each at their lowest found, and apart, from runs that aren't among those timed here. Atoms count as bonded within 1.22 times the sum of their covalent radii plus 0.1 Å, and hollows of different stacking aren't told apart.", "search": "The learned potential PET-MAD began 18 scans and 40 guesses with the bonds half made, and refined the lowest, which it also tried at 24 other places. Another learned potential climbed from 32 copies of the lowest tops. DFT tried 4 of the lowest paths, and a lower one may exist. Moves between sites and conformers are taken to be faster than the step. One calculator jumped between all these structures, which is the likely cause of any warning on its trajectory's energy.", "known_errors": ["Against 15 barriers of small molecules on Ru, Rh, Ir and NiAl, derived from measurements (three are those of functionals that match molecular beams, one of them RPBE), the mean absolute error was 0.41 eV (46% of the mean size) in rev-vdW-DF2, 0.50 (55%) in r²SCAN+rVV10, 0.35 (39%) in optB88-vdW and 0.16 (18%) in RPBE. On average rev-vdW-DF2 put the 7 from the gas 0.56 eV (77%) too low, the 5 splittings on the surface 0.29 eV (31%) too low and the 3 recombinations 0.28 eV (22%) too high. In rev-vdW-DF2, 29 differences between them of over 0.2 eV (0.87 on average) were 58% off, and 86% had the right sign. So rev-vdW-DF2 missed our pass mark (0.2 eV and 25%, with differences under 50% off and 85% right in sign). RPBE met it. Trends between faces are barely tested. No measured case had a halogen, a precursor or a large ligand, or was on Mo or a silicide.", "A random 162 steps were searched again on PET-MAD alone, about three times as hard and from another seed. In rev-vdW-DF2 its top was over 0.1 eV lower (about 14% of a typical barrier) in 24, and that much higher in 11. Only 10 of the lower ones were converged saddles that lead to the products, and those were at most 0.5 eV lower.", "As a test of the program alone, VASP made r²SCAN+rVV10 single points on the same structures for 1099 steps of smaller fragments without spin. Its barriers differed from our DFT code's by a mean 0.004 eV (0.6% of their mean size), and by at most 0.03."], "outcome": "The top is a saddle that was converged on DFT's forces, with a negative curvature along its mode. DFT relaxations from its two sides gave the structures before and after it. Those could stop at 0.05 eV/Å, so either may be a shelf and no true minimum.", "top_above_the_reactants_eV": {"rev-vdW-DF2": 0.11, "r²SCAN+rVV10": 0.15, "optB88-vdW": 0.08, "RPBE": 0.12, "range": "0.07 eV, 61% of their mean size (0.07 eV without RPBE)"}, "reaction_energy_eV": {"rev-vdW-DF2": -0.18, "r²SCAN+rVV10": -0.22, "optB88-vdW": -0.24, "RPBE": -0.32, "range": "0.14 eV, 58% of their mean size (0.06 eV without RPBE)", "signs": "agree"}, "rates": {"about": "By transition-state theory, at kT/h over the highest in free energy of the top and the two sides, with no tunnelling, diffusion or count of equivalent paths. Where two fragments meet, a constant is per site, and is to be multiplied by both coverages. The adsorbate's atoms vibrate harmonically on a rigid slab, with imaginary modes and those under 50 cm⁻¹ raised to that, which understates the entropy of what is loosely bound.", "°C": [200, 300, 400], "forward": {"rev-vdW-DF2_zero_point_change_to_the_top_eV": -0.01, "rev-vdW-DF2_prefactor_over_the_top_at_300_°C_per_s": "4.4e+12", "log10_rate_constant_per_s": {"rev-vdW-DF2": [11.5, 11.7, 11.9], "r²SCAN+rVV10": [11.1, 11.4, 11.6], "optB88-vdW": [11.8, 12.0, 12.1], "RPBE": [11.5, 11.7, 11.9], "range": [0.7, 0.6, 0.5], "range_without_RPBE": [0.7, 0.6, 0.5]}}, "backward": {"rev-vdW-DF2_zero_point_change_to_the_top_eV": -0.01, "rev-vdW-DF2_prefactor_over_the_top_at_300_°C_per_s": "4.7e+12", "log10_rate_constant_per_s": {"rev-vdW-DF2": [9.7, 10.2, 10.6], "r²SCAN+rVV10": [8.8, 9.5, 10.0], "optB88-vdW": [9.4, 10.0, 10.4], "RPBE": [8.2, 9.0, 9.6], "range": [1.5, 1.2, 1.0], "range_without_RPBE": [0.9, 0.7, 0.6]}}}, "in_rev-vdW-DF2": {"apart": {"SiBrI*": "Br to 1 Hf; Si to 2 Hf; I to 1 Hf", "Br*": "Br to 1 Hf", "SiI*": "Si to 2 Hf and 1 Si; I to 1 Hf"}, "along_the_path": {"before": {"eV_against_the_top_on_the_structures_mesh": -0.1, "parting_Br1–Si2_Å": 2.48, "bonded": "Br to 1 Hf; Si to 2 Hf; I to 1 Hf"}, "top": {"eV_against_the_top_on_the_structures_mesh": 0.0, "parting_Br1–Si2_Å": 3.18, "bonded": "Br to 1 Hf; Si to 2 Hf; I to 1 Hf"}, "after": {"eV_against_the_top_on_the_structures_mesh": -0.32, "parting_Br1–Si2_Å": 4.67, "bonded": "Br to 1 Hf; Si to 2 Hf and 1 Si; I to 1 Hf"}}, "at_the_top": {"bonds_to_the_slab_Å": {"Br1–Hf(s)": [2.6], "Si2–Hf(s)": [2.59, 3.17], "I3–Hf(s)": [2.94]}, "own_bonds_Å": {"Si2–I3": 2.59}, "bader_charge_e": -0.84, "bader_charges_e": {"Br1": -0.58, "Si2": 0.14, "I3": -0.41}, "work_function_eV": {"clean": 4.4, "with_it": 4.64}, "d_band_centre_of_the_bonded_atoms_when_clean_eV": 1.4, "largest_move_of_a_slab_atom_Å": 0.26, "wavenumbers_cm-1": "77i 30 45 53 65 92 154 164 315", "structure_Å": "Br1 0.00 0.00 2.40; Si2 0.04 3.07 1.57; I3 -2.24 3.78 2.57; Hf(s) 0.21 -0.24 -0.18; Hf(s) 0.84 3.03 -0.88; Hf(s) -2.16 4.37 -0.31"}}, "run_times": ["a search for a fragment's poses with the learned potential PET-MAD (51 atoms): 227 s on 16 vCPUs (AMD EPYC).", "a search for a step's saddles with the learned potential PET-MAD (51 atoms): 292 s on 16 vCPUs (Intel Xeon).", "rev-vdW-DF2 search for a saddle and its ends in our DFT code, with the learned potential PET-MAD choosing the steps, 2 runs (51 atoms): 595 to 1,957 s each on 16 vCPUs (AMD EPYC, Intel Xeon).", "rev-vdW-DF2 relaxation of a slab in our DFT code (48 atoms): 69 s on 16 vCPUs (Intel Xeon).", "rev-vdW-DF2 single point on a slab in our DFT code, with a search for lower electronic states, 3 runs (48 to 51 atoms): 25 to 248 s each on 16 vCPUs (AMD EPYC, Intel Xeon).", "r²SCAN+rVV10 single point on a slab in our DFT code, with a search for lower electronic states, 2 runs (48 to 51 atoms): 86 to 90 s each on 16 vCPUs (AMD EPYC).", "optB88-vdW single point on a slab in our DFT code, with a search for lower electronic states, 2 runs (48 to 51 atoms): 50 to 67 s each on 16 vCPUs (AMD EPYC, Intel Xeon).", "RPBE single point on a slab in our DFT code, with a search for lower electronic states, 2 runs (48 to 51 atoms): 24 to 36 s each on 16 vCPUs (AMD EPYC).", "searches for saddles and their ends with a learned potential, and not DFT (51 atoms): 17 s on one shared H100.", "rev-vdW-DF2 force constants of an adsorbate by finite differences in our DFT code (51 atoms): 386 s on 16 vCPUs (Intel Xeon)."]}